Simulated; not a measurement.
{"formula": "NbS2Cl2", "space_group": "C2/m", "property": "relaxed structure and formation energy", "method": {"name": "r²SCAN+rVV10", "program": "dft", "known_error": "On layered crystals in our tests, it missed measured formation enthalpies by 0.08 eV per atom and volumes by 1.9% on average. Its competing phases and elements may have used any of our builds. Put on one zero, their energies agreed within 0.13 meV per atom in nine of ten, but about one magnetic run in fifty ended in another state."}, "notes": ["A learned potential took the relaxation's first steps, and DFT finished it. No distortion of lower symmetry was looked for, except any that an order of spins or orbitals brings, so the crystal may be unstable against one.", "The hull is built from a list of measured and predicted phases of these elements, in the same method. Most of those were relaxed by a learned potential and then loosely by DFT, which in a few left the potential's cell as it was.", "In our tests the cohesive energies of 22 transition metals missed by 0.4 eV per atom on average, and a compound carries its elements' errors in proportion.", "A label such as S1 counts that element's sites, in the structure's order.", "The formation energy is relative to bcc Nb, orthorhombic S₈ and Cl₂ molecules.", "The gap in r²SCAN+rVV10 is typically 20 to 30% too narrow, by our tests."], "structure": {"cell": {"a": 6.258, "b": 11.107, "c": 6.666, "beta": 110.84}, "sites": [["Nb", "4g", 0, 0.129, 0], ["S", "4i", 0.1513, 0, 0.326], ["S", "4i", 0.3448, 0, 0.1413], ["Cl", "8j", 0.2235, 0.2075, 0.769]], "relaxed_in": "r²SCAN+rVV10", "before_relaxation": {"source": "a measured one from the Crystallography Open Database", "space_group": "C2/m", "cell": {"a": 6.278, "b": 11.091, "c": 6.693, "beta": 111.06}, "sites": [["Nb", "4g", 0, 0.1295, 0], ["S", "4i", 0.1468, 0, 0.3242], ["S", "4i", 0.3441, 0, 0.1477], ["Cl", "8j", 0.2214, 0.2077, 0.7653]]}}, "values": {"formation_energy_eV_per_atom": -1.283, "energy_above_hull_meV_per_atom": 0, "cohesive_energy_eV_per_atom": 4.39, "band_gap_eV": 1.64, "gap_is_direct": true, "least_direct_gap_eV": 1.64, "density_g_per_cm3": 3.5, "volume_Å3_per_atom": 21.65, "magnetic_order": "none", "dimensions_of_bonding": 2, "is_polar": false, "nearest_neighbours_Å": {"S–S": 2.01, "Nb–S": 2.48, "Nb–Cl": 2.57}, "neighbours": {"Nb": "4 S (2 at 2.48 and 2 at 2.49 Å), 4 Cl (2 at 2.57 and 2 at 2.60 Å) and 1 Nb at 2.87 Å", "S1": "1 S at 2.01 Å and 2 Nb at 2.49 Å", "S2": "1 S at 2.01 Å and 2 Nb at 2.48 Å", "Cl": "2 Nb at 2.57 and 2.60 Å (106° apart)"}, "lowest_mixture_of_other_formulas": [{"formula": "NbCl5", "space_group": "C2/m", "share_of_atoms": 0.429, "formation_energy_eV_per_atom": -1.579, "structure_is_from": "the Materials Project"}, {"formula": "NbS3", "space_group": "P2_1/m", "share_of_atoms": 0.343, "formation_energy_eV_per_atom": -0.973, "structure_is_from": "the Materials Project"}, {"formula": "Nb3S10Cl3", "space_group": "P2_1/m", "share_of_atoms": 0.229, "formation_energy_eV_per_atom": -0.965, "structure_is_by_analogy": true}], "energy_above_that_mixture_meV_per_atom": -52}, "measured": ["Measured at an unlisted temperature: a = 6.278 Å, b = 11.091 Å, c = 6.693 Å and β = 111.06° (Rijnsdorp et al., Journal of Solid State Chemistry 30, 365, 1979; COD 1522781). The relaxed volume is 0.4% smaller. In the measured cell, the relaxed fractional coordinates put every atom within 0.05 Å of its measured place.", "Measured: band gap 1.89 eV (single crystal, 298 K, indirect, optical absorption).", "Measured: density 3.45 g/cm³ (monoclinic, X-ray density).", "Measured: volume 21.75 Å³/atom (diffraction)."], "notes_on_the_results": {"notes": ["Through its 4 S and 4 Cl, Nb shares a face with 1 Nb, and edges with 2 Nb.", "The strongest bonds, judged by their lengths, form layers, and the shortest contact between those is S–S at 3.48 Å.", "Another structure of this formula, one built by analogy with a form of NbS₂Br₂, in space group P-1, lies 2 meV per atom above the crystal, which counts as a tie, and its volume is about 2% larger.", "No moments survive from a start with parallel spins.", "The band gap is direct, at the zone-boundary point k = (0, 1, 0.5). Here k is in the reciprocal axes of the conventional cell."]}, "run_times": {"relaxation_and_ground_state": ["r²SCAN+rVV10 single point (10 atoms, 45 k-points, spin-polarised): 11 s on 4 vCPUs (AMD EPYC).", "r²SCAN+rVV10 relaxation, 2 runs (10 atoms): 6 s (180 k-points, 2 steps) and 7 s (45 k-points, 8 steps) on 16 vCPUs (AMD EPYC).", "r²SCAN+rVV10 single point with band energies (10 atoms, 45 k-points, bands at 97 k-points): 9 s on 16 vCPUs (AMD EPYC).", "r²SCAN+rVV10 single point with band energies, 2 runs (10 atoms, 45 k-points): 13 s (bands at 26 k-points) and 15 s (bands at 28 k-points) on 4 vCPUs (AMD EPYC).", "Together these used 8.5 vCPU-minutes."]}}